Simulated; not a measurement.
{"material": "amorphous Ga₀.₉Lu₀.₁O₁.₅ on 4H-SiC", "family": "amorphous insulators on GaN and silicon carbide", "design": {"channel": "4H-SiC", "host": "Ga", "guest": "Lu", "share": 0.1, "nitrogen": 0}, "what": "one periodic stack of amorphous Ga₀.₉Lu₀.₁O₁.₅ and 4H-SiC(0001), with two interfaces", "formula": "Ga40Lu4C120H24O78Si120", "method": "Quenched from the melt with the learned potential PET-MAD, and partly relaxed in r²SCAN with the channel's inner planes held. The barriers use this stack's line-up, HSE06 edges for the channel, and dielectric-dependent PBE0 edges for the vibrating glass. The channel is two mirrored halves, whose backs are capped with hydrogen and face each other across a gap.", "check_against_measurements": {"summary": "Barriers for holes were compared with 18 photoemission values from three groups, mostly of simple oxides on GaN. A change of insulator within one group's values was 0.63 eV off, against 1.03 eV for predicting no change, but among the metal oxides alone it was hardly better than predicting no change. Barriers for electrons failed the same check (1.6 eV off, no better than no change), and oxynitrides, the interface's own dipole and the other properties are unchecked.", "properties": {"barrier for holes": {"bar": "missed, with an error in a change of 0.63 eV, where 0.5 was allowed and predicting no change gives 1.03", "least_change_taken_as_resolved": "0.65 eV"}}, "failed": {"barrier for electrons": "an error in a change of 1.63 eV, against a bar of 0.50 and 1.60 for predicting no change"}}, "known_limit": "Against 12 measured cases on GaN and SiC, ten of this method's conduction edges were within about 0.8 eV, as often high as low. MgO's was about 3 eV too low, and that of an oxide of Al and Ti 1.5 eV too high. So a change in the barrier for electrons between insulators was no better than predicting none.", "caveats": ["By our own rule, a cell is partly crystallised if its cations' strongest Bragg peak is over half a perfect crystal's. Glassy ones have 0.15 to 0.4 of it, and some lie between.", "The hybrid's gaps of these glasses can miss those of real films by about 2 eV either way. Silica's is 9.9 eV against a measured 8.9 (Afanas'ev and Stesmans, 2000), and MgO's barriers on GaN are 2.3 eV for holes and 0.1 for electrons, against a measured 1.2 and 2.8 (Supardan and colleagues, 2019)."], "quench_ps": 13.8, "partly_crystallised": false, "strongest_bragg_peak_of_the_cations": 0.241, "barriers_ev": {"electrons": -1.427, "holes": 2.986}, "r2scan_gap_at_one_k_point_ev": 1.542, "largest_force_left_ev_angstrom": 0.086, "structure_from_learned_potential": {"lattice_angstrom": [[9.228, 5.328, 0.0], [-9.228, 5.328, 0.0], [0.0, 0.0, 45.447]], "sites_fractional": [["Si", 0.0001, 0.5, 0.6038], ["Si", 0.1629, 0.8316, 0.6023], ["Si", 0.0011, 0.9994, 0.6031], ["Si", 0.1673, 0.3335, 0.6064], ["Si", 0.3344, 0.6707, 0.6046], ["Si", 0.3354, 0.1707, 0.6024], ["Si", 0.501, 0.5029, 0.6018], ["Si", 0.6688, 0.8365, 0.6028], ["Si", 0.5054, 0.0042, 0.6037], ["Si", 0.6668, 0.3338, 0.6031], ["Si", 0.8341, 0.6693, 0.603], ["Si", 0.833, 0.1681, 0.6037], ["C", 0.1669, 0.6671, 0.5895], ["C", 0.3343, 0.0005, 0.59], ["C", 0.167, 0.1677, 0.5899], ["C", 0.3323, 0.5016, 0.5904], ["C", 0.5016, 0.8359, 0.5897], ["C", 0.5016, 0.3359, 0.5887], ["C", 0.6678, 0.6693, 0.5889], ["C", 0.8355, 0.0029, 0.5894], ["C", 0.6689, 0.1695, 0.589], ["C", 0.8332, 0.5015, 0.5898], ["C", 0.9991, 0.8337, 0.5885], ["C", 0.0012, 0.3332, 0.5904], ["Si", 0.1667, 0.6665, 0.548], ["Si", 0.3335, 0.9999, 0.548], ["Si", 0.1664, 0.1671, 0.5481], ["Si", 0.3324, 0.5001, 0.5484], ["Si", 0.5, 0.8337, 0.548], ["Si", 0.5004, 0.3337, 0.5474], ["Si", 0.6669, 0.6672, 0.5475], ["Si", 0.8338, 0.0008, 0.5478], ["Si", 0.6672, 0.1672, 0.5477], ["Si", 0.8332, 0.5002, 0.548], ["Si", 0.9997, 0.8333, 0.5474], ["Si", 0.0004, 0.3331, 0.5485], ["C", 0.1667, 0.5, 0.5339], ["C", 0.3333, 0.8333, 0.5339], ["C", 0.1667, 1.0, 0.5339], ["C", 0.3333, 0.3333, 0.5339], ["C", 0.5, 0.6667, 0.5339], ["C", 0.5, 0.1667, 0.5339], ["C", 0.6667, 0.5, 0.5339], ["C", 0.8333, 0.8333, 0.5339], ["C", 0.6667, 1.0, 0.5339], ["C", 0.8333, 0.3333, 0.5339], ["C", 0.0, 0.6667, 0.5339], ["C", 0.0, 0.1667, 0.5339], ["Si", 0.1667, 0.5, 0.4922], ["Si", 0.3333, 0.8333, 0.4922], ["Si", 0.1667, 1.0, 0.4922], ["Si", 0.3333, 0.3333, 0.4922], ["Si", 0.5, 0.6667, 0.4922], ["Si", 0.5, 0.1667, 0.4922], ["Si", 0.6667, 0.5, 0.4922], ["Si", 0.8333, 0.8333, 0.4922], ["Si", 0.6667, 1.0, 0.4922], ["Si", 0.8333, 0.3333, 0.4922], ["Si", 0.0, 0.6667, 0.4922], ["Si", 0.0, 0.1667, 0.4922], ["C", 0.1667, 0.6667, 0.4783], ["C", 0.3333, 0.0, 0.4783], ["C", 0.1667, 0.1667, 0.4783], ["C", 0.3333, 0.5, 0.4783], ["C", 0.5, 0.8333, 0.4783], ["C", 0.5, 0.3333, 0.4783], ["C", 0.6667, 0.6667, 0.4783], ["C", 0.8333, 0.0, 0.4783], ["C", 0.6667, 0.1667, 0.4783], ["C", 0.8333, 0.5, 0.4783], ["C", 0.0, 0.8333, 0.4783], ["C", 0.0, 0.3333, 0.4783], ["Si", 0.1667, 0.6667, 0.4368], ["Si", 0.3333, 0.0, 0.4368], ["Si", 0.1667, 0.1667, 0.4368], ["Si", 0.3333, 0.5, 0.4368], ["Si", 0.5, 0.8333, 0.4368], ["Si", 0.5, 0.3333, 0.4368], ["Si", 0.6667, 0.6667, 0.4368], ["Si", 0.8333, 0.0, 0.4368], ["Si", 0.6667, 0.1667, 0.4368], ["Si", 0.8333, 0.5, 0.4368], ["Si", 0.0, 0.8333, 0.4368], ["Si", 0.0, 0.3333, 0.4368], ["C", 1.0, 0.5, 0.4231], ["C", 0.1667, 0.8333, 0.4231], ["C", 0.0, 0.0, 0.4231], ["C", 0.1667, 0.3333, 0.4231], ["C", 0.3333, 0.6667, 0.4231], ["C", 0.3333, 0.1667, 0.4231], ["C", 0.5, 0.5, 0.4231], ["C", 0.6667, 0.8333, 0.4231], ["C", 0.5, 1.0, 0.4231], ["C", 0.6667, 0.3333, 0.4231], ["C", 0.8333, 0.6667, 0.4231], ["C", 0.8333, 0.1667, 0.4231], ["Si", 1.0, 0.5, 0.3814], ["Si", 0.1667, 0.8333, 0.3814], ["Si", 0.0, 0.0, 0.3814], ["Si", 0.1667, 0.3333, 0.3814], ["Si", 0.3333, 0.6667, 0.3814], ["Si", 0.3333, 0.1667, 0.3814], ["Si", 0.5, 0.5, 0.3814], ["Si", 0.6667, 0.8333, 0.3814], ["Si", 0.5, 1.0, 0.3814], ["Si", 0.6667, 0.3333, 0.3814], ["Si", 0.8333, 0.6667, 0.3814], ["Si", 0.8333, 0.1667, 0.3814], ["C", 0.1667, 0.6667, 0.3675], ["C", 0.3333, 0.0, 0.3675], ["C", 0.1667, 0.1667, 0.3675], ["C", 0.3333, 0.5, 0.3675], ["C", 0.5, 0.8333, 0.3675], ["C", 0.5, 0.3333, 0.3675], ["C", 0.6667, 0.6667, 0.3675], ["C", 0.8333, 0.0, 0.3675], ["C", 0.6667, 0.1667, 0.3675], ["C", 0.8333, 0.5, 0.3675], ["C", 0.0, 0.8333, 0.3675], ["C", 0.0, 0.3333, 0.3675], ["H", 0.1667, 0.6667, 0.344], ["H", 0.3333, 0.0, 0.344], ["H", 0.1667, 0.1667, 0.344], ["H", 0.3333, 0.5, 0.344], ["H", 0.5, 0.8333, 0.344], ["H", 0.5, 0.3333, 0.344], ["H", 0.6667, 0.6667, 0.344], ["H", 0.8333, 0.0, 0.344], ["H", 0.6667, 0.1667, 0.344], ["H", 0.8333, 0.5, 0.344], ["H", 0.0, 0.8333, 0.344], ["H", 0.0, 0.3333, 0.344], ["Si", 0.9971, 0.5037, 0.9979], ["Si", 0.1649, 0.835, 0.0017], ["Si", 0.0022, 0.0031, 0.0005], ["Si", 0.1675, 0.3379, 0.9982], ["Si", 0.3315, 0.6742, 0.9975], ["Si", 0.336, 0.1704, 0.0019], ["Si", 0.4991, 0.5044, 0.9995], ["Si", 0.6672, 0.8395, 0.9978], ["Si", 0.5025, 0.0027, 0.0019], ["Si", 0.6653, 0.3338, 0.0012], ["Si", 0.8311, 0.6675, 0.0002], ["Si", 0.8364, 0.1703, 0.9997], ["C", 0.1644, 0.6677, 0.0134], ["C", 0.3341, 0.0015, 0.0148], ["C", 0.1682, 0.1705, 0.014], ["C", 0.3328, 0.5061, 0.0122], ["C", 0.5002, 0.8347, 0.0135], ["C", 0.5007, 0.3376, 0.0146], ["C", 0.6666, 0.6722, 0.0129], ["C", 0.8348, 0.0028, 0.0134], ["C", 0.6695, 0.1697, 0.0144], ["C", 0.8318, 0.5013, 0.0139], ["C", 0.9981, 0.8347, 0.0141], ["C", 0.0003, 0.3381, 0.0127], ["Si", 0.1663, 0.6662, 0.055], ["Si", 0.3334, 0.9999, 0.0559], ["Si", 0.1668, 0.1677, 0.0553], ["Si", 0.333, 0.5014, 0.0544], ["Si", 0.4999, 0.8327, 0.055], ["Si", 0.5002, 0.3344, 0.0557], ["Si", 0.6666, 0.6681, 0.0548], ["Si", 0.8334, 0.0002, 0.055], ["Si", 0.6677, 0.1674, 0.0557], ["Si", 0.8334, 0.5001, 0.0553], ["Si", 0.9993, 0.8334, 0.0556], ["Si", 0.0001, 0.3344, 0.0546], ["C", 0.1667, 0.5, 0.0691], ["C", 0.3333, 0.8333, 0.0691], ["C", 0.1667, 1.0, 0.0691], ["C", 0.3333, 0.3333, 0.0691], ["C", 0.5, 0.6667, 0.0691], ["C", 0.5, 0.1667, 0.0691], ["C", 0.6667, 0.5, 0.0691], ["C", 0.8333, 0.8333, 0.0691], ["C", 0.6667, 1.0, 0.0691], ["C", 0.8333, 0.3333, 0.0691], ["C", 0.0, 0.6667, 0.0691], ["C", 0.0, 0.1667, 0.0691], ["Si", 0.1667, 0.5, 0.1108], ["Si", 0.3333, 0.8333, 0.1108], ["Si", 0.1667, 1.0, 0.1108], ["Si", 0.3333, 0.3333, 0.1108], ["Si", 0.5, 0.6667, 0.1108], ["Si", 0.5, 0.1667, 0.1108], ["Si", 0.6667, 0.5, 0.1108], ["Si", 0.8333, 0.8333, 0.1108], ["Si", 0.6667, 1.0, 0.1108], ["Si", 0.8333, 0.3333, 0.1108], ["Si", 0.0, 0.6667, 0.1108], ["Si", 0.0, 0.1667, 0.1108], ["C", 0.1667, 0.6667, 0.1247], ["C", 0.3333, 0.0, 0.1247], ["C", 0.1667, 0.1667, 0.1247], ["C", 0.3333, 0.5, 0.1247], ["C", 0.5, 0.8333, 0.1247], ["C", 0.5, 0.3333, 0.1247], ["C", 0.6667, 0.6667, 0.1247], ["C", 0.8333, 0.0, 0.1247], ["C", 0.6667, 0.1667, 0.1247], ["C", 0.8333, 0.5, 0.1247], ["C", 0.0, 0.8333, 0.1247], ["C", 0.0, 0.3333, 0.1247], ["Si", 0.1667, 0.6667, 0.1662], ["Si", 0.3333, 0.0, 0.1662], ["Si", 0.1667, 0.1667, 0.1662], ["Si", 0.3333, 0.5, 0.1662], ["Si", 0.5, 0.8333, 0.1662], ["Si", 0.5, 0.3333, 0.1662], ["Si", 0.6667, 0.6667, 0.1662], ["Si", 0.8333, 0.0, 0.1662], ["Si", 0.6667, 0.1667, 0.1662], ["Si", 0.8333, 0.5, 0.1662], ["Si", 0.0, 0.8333, 0.1662], ["Si", 0.0, 0.3333, 0.1662], ["C", 1.0, 0.5, 0.1799], ["C", 0.1667, 0.8333, 0.1799], ["C", 0.0, 0.0, 0.1799], ["C", 0.1667, 0.3333, 0.1799], ["C", 0.3333, 0.6667, 0.1799], ["C", 0.3333, 0.1667, 0.1799], ["C", 0.5, 0.5, 0.1799], ["C", 0.6667, 0.8333, 0.1799], ["C", 0.5, 1.0, 0.1799], ["C", 0.6667, 0.3333, 0.1799], ["C", 0.8333, 0.6667, 0.1799], ["C", 0.8333, 0.1667, 0.1799], ["Si", 1.0, 0.5, 0.2216], ["Si", 0.1667, 0.8333, 0.2216], ["Si", 0.0, 0.0, 0.2216], ["Si", 0.1667, 0.3333, 0.2216], ["Si", 0.3333, 0.6667, 0.2216], ["Si", 0.3333, 0.1667, 0.2216], ["Si", 0.5, 0.5, 0.2216], ["Si", 0.6667, 0.8333, 0.2216], ["Si", 0.5, 1.0, 0.2216], ["Si", 0.6667, 0.3333, 0.2216], ["Si", 0.8333, 0.6667, 0.2216], ["Si", 0.8333, 0.1667, 0.2216], ["C", 0.1667, 0.6667, 0.2355], ["C", 0.3333, 0.0, 0.2355], ["C", 0.1667, 0.1667, 0.2355], ["C", 0.3333, 0.5, 0.2355], ["C", 0.5, 0.8333, 0.2355], ["C", 0.5, 0.3333, 0.2355], ["C", 0.6667, 0.6667, 0.2355], ["C", 0.8333, 0.0, 0.2355], ["C", 0.6667, 0.1667, 0.2355], ["C", 0.8333, 0.5, 0.2355], ["C", 0.0, 0.8333, 0.2355], ["C", 0.0, 0.3333, 0.2355], ["H", 0.1667, 0.6667, 0.259], ["H", 0.3333, 0.0, 0.259], ["H", 0.1667, 0.1667, 0.259], ["H", 0.3333, 0.5, 0.259], ["H", 0.5, 0.8333, 0.259], ["H", 0.5, 0.3333, 0.259], ["H", 0.6667, 0.6667, 0.259], ["H", 0.8333, 0.0, 0.259], ["H", 0.6667, 0.1667, 0.259], ["H", 0.8333, 0.5, 0.259], ["H", 0.0, 0.8333, 0.259], ["H", 0.0, 0.3333, 0.259], ["O", 0.1484, 0.8343, 0.6383], ["Ga", 0.6873, 0.2028, 0.6667], ["O", 0.3267, 0.9871, 0.9239], ["O", 0.5115, 0.3055, 0.9163], ["O", 0.689, 0.376, 0.8007], ["O", 0.185, 0.4262, 0.8487], ["O", 0.6043, 0.0071, 0.8549], ["O", 0.5238, 0.6811, 0.6894], ["O", 0.4977, 0.1875, 0.6868], ["O", 0.7605, 0.5398, 0.9138], ["O", 0.5895, 0.3407, 0.7403], ["O", 0.6051, 0.0873, 0.9145], ["O", 0.3395, 0.0048, 0.8667], ["Ga", 0.5007, 0.153, 0.9412], ["Lu", 0.8632, 0.128, 0.728], ["Ga", 0.6282, 0.4697, 0.8828], ["O", 0.005, 0.493, 0.8076], ["O", 0.6815, 0.8387, 0.639], ["Ga", 0.7491, 0.479, 0.7145], ["O", 0.175, 0.3123, 0.7877], ["O", 0.1578, 0.3294, 0.9631], ["Ga", 0.2682, 0.7863, 0.9363], ["O", 0.1573, 0.1065, 0.9132], ["O", 0.655, 0.3236, 0.6395], ["Ga", 0.1528, 0.7984, 0.713], ["Ga", 0.5278, 0.9536, 0.7192], ["Ga", 0.1655, 0.3085, 0.6832], ["Lu", 0.3387, 0.1951, 0.8847], ["O", 0.8341, 0.6831, 0.6395], ["O", 0.5505, 0.3128, 0.8546], ["O", 0.1323, 0.5511, 0.7584], ["Ga", 0.1224, 0.9914, 0.8297], ["Ga", 0.5015, 0.916, 0.817], ["O", 0.8245, 0.3056, 0.8577], ["Ga", 0.8474, 0.0055, 0.8015], ["O", 0.1742, 0.4985, 0.69], ["O", 0.1462, 0.9405, 0.6909], ["Ga", 0.6061, 0.4683, 0.8203], ["O", 0.1626, 0.8188, 0.7521], ["Ga", 0.6626, 0.6678, 0.6612], ["O", 0.3439, 0.1616, 0.9658], ["Ga", 0.9386, 0.4264, 0.7692], ["O", 0.8376, 0.1623, 0.9632], ["Ga", 0.4764, 0.9708, 0.8861], ["O", 0.6481, 0.8939, 0.7975], ["O", 0.4317, 0.4639, 0.8217], ["Ga", 0.1885, 0.8216, 0.8802], ["Ga", 0.0018, 0.4967, 0.6778], ["O", 0.8048, 0.2391, 0.7616], ["Ga", 0.1393, 0.6943, 0.7858], ["O", 0.6605, 0.9071, 0.736], ["Ga", 0.6585, 0.2475, 0.8338], ["Lu", 0.3331, 0.9997, 0.6625], ["O", 0.4275, 0.6031, 0.7617], ["Ga", 0.1837, 0.0125, 0.945], ["O", 0.1576, 0.8396, 0.9654], ["O", 0.3371, 0.6877, 0.6399], ["O", 0.4567, 0.4844, 0.8828], ["O", 0.2788, 0.1252, 0.7436], ["Ga", 0.392, 0.5634, 0.8552], ["O", 0.9904, 0.5138, 0.962], ["O", 0.9184, 0.9146, 0.8261], ["O", 0.9775, 0.1493, 0.6884], ["Ga", 0.8487, 0.0097, 0.6609], ["Ga", 0.3494, 0.6627, 0.6786], ["O", 0.3468, 0.3239, 0.6908], ["Ga", 0.9903, 0.822, 0.6646], ["O", 0.1706, 0.3295, 0.6417], ["O", 0.6702, 0.8584, 0.9618], ["O", 0.069, 0.8176, 0.8508], ["O", 0.8235, 0.3616, 0.6938], ["O", 0.8689, 0.5264, 0.7488], ["Ga", 0.8207, 0.6491, 0.7684], ["O", 0.7377, 0.5854, 0.8506], ["O", 0.4455, 0.7143, 0.8297], ["Ga", 0.4198, 0.2455, 0.7183], ["O", 0.6522, 0.3243, 0.9647], ["Ga", 0.6737, 0.7648, 0.7169], ["O", 0.9913, 0.9856, 0.6395], ["O", 0.8469, 0.0823, 0.9027], ["O", 0.7486, 0.665, 0.7339], ["O", 0.3118, 0.8515, 0.7996], ["Ga", 0.2419, 0.4603, 0.757], ["Ga", 0.6809, 0.0151, 0.9424], ["Ga", 0.8009, 0.1158, 0.8669], ["O", 0.6886, 0.6435, 0.7968], ["O", 0.3275, 0.696, 0.9619], ["O", 0.4827, 0.045, 0.7493], ["O", 0.0167, 0.0068, 0.9641], ["Ga", 0.1411, 0.1554, 0.7623], ["O", 0.8163, 0.1533, 0.6403], ["Ga", 0.5345, 0.6856, 0.7942], ["O", 0.9984, 0.6604, 0.6916], ["Ga", 0.9964, 0.3661, 0.8349], ["O", 0.1362, 0.2955, 0.7334], ["O", 0.8217, 0.6536, 0.9641], ["Ga", 0.8869, 0.7278, 0.8307], ["Ga", 0.3041, 0.9903, 0.7697], ["O", 0.1987, 0.1668, 0.8484], ["O", 0.5591, 0.1088, 0.8055], ["O", 0.8171, 0.8374, 0.6847], ["Ga", 0.2396, 0.3158, 0.8241], ["O", 0.5146, 0.5074, 0.6381], ["O", 0.9715, 0.7168, 0.7954], ["Ga", 0.9301, 0.6119, 0.9377], ["O", 0.5026, 0.5033, 0.964], ["O", 0.9077, 0.158, 0.8297], ["Ga", 0.4971, 0.3474, 0.6618], ["O", 0.5171, 0.0141, 0.9659], ["Lu", 0.0195, 0.1704, 0.9342], ["Ga", 0.622, 0.2251, 0.7685], ["O", 0.0869, 0.722, 0.9139], ["O", 0.3476, 0.8287, 0.699], ["O", 0.6488, 0.5043, 0.6842], ["O", 0.2062, 0.0579, 0.7942], ["O", 0.6803, 0.067, 0.6938], ["O", 0.5163, 0.0193, 0.6396], ["O", 0.939, 0.0424, 0.7653], ["Ga", 0.622, 0.4638, 0.9439], ["O", 0.9924, 0.4957, 0.6388], ["O", 0.349, 0.1824, 0.6384], ["O", 0.3364, 0.7784, 0.8943]]}, "structure_after_r2scan": {"lattice_angstrom": [[9.228, 5.328, 0.0], [-9.228, 5.328, 0.0], [0.0, 0.0, 45.447]], "sites_fractional": [["Si", 0.9994, 0.4967, 0.6034], ["Si", 0.1609, 0.828, 0.6019], ["Si", 0.9994, 0.996, 0.6028], ["Si", 0.1665, 0.3298, 0.6059], ["Si", 0.333, 0.667, 0.6042], ["Si", 0.3338, 0.1666, 0.6023], ["Si", 0.4995, 0.4988, 0.6017], ["Si", 0.667, 0.8324, 0.6026], ["Si", 0.5044, 0.0006, 0.6033], ["Si", 0.6657, 0.3303, 0.6028], ["Si", 0.8329, 0.6655, 0.6025], ["Si", 0.832, 0.1648, 0.6032], ["C", 0.1659, 0.6641, 0.5894], ["C", 0.3331, 0.9971, 0.59], ["C", 0.1658, 0.1643, 0.5899], ["C", 0.3316, 0.4986, 0.5904], ["C", 0.5005, 0.8327, 0.5896], ["C", 0.5001, 0.3324, 0.5887], ["C", 0.6663, 0.6657, 0.5889], ["C", 0.834, 0.9995, 0.5894], ["C", 0.668, 0.1665, 0.5888], ["C", 0.8323, 0.4983, 0.5897], ["C", 0.9976, 0.8309, 0.5883], ["C", 0.0003, 0.3303, 0.5902], ["Si", 0.1666, 0.666, 0.5478], ["Si", 0.3333, 0.9993, 0.5479], ["Si", 0.1662, 0.1664, 0.548], ["Si", 0.3323, 0.4996, 0.5483], ["Si", 0.4999, 0.8331, 0.5479], ["Si", 0.5001, 0.3332, 0.5474], ["Si", 0.6666, 0.6666, 0.5474], ["Si", 0.8336, 0.0003, 0.5477], ["Si", 0.6671, 0.1668, 0.5475], ["Si", 0.833, 0.4996, 0.5479], ["Si", 0.9994, 0.8328, 0.5472], ["Si", 0.0003, 0.3326, 0.5483], ["C", 0.1667, 0.5, 0.5339], ["C", 0.3333, 0.8333, 0.5339], ["C", 0.1667, 1.0, 0.5339], ["C", 0.3333, 0.3333, 0.5339], ["C", 0.5, 0.6667, 0.5339], ["C", 0.5, 0.1667, 0.5339], ["C", 0.6667, 0.5, 0.5339], ["C", 0.8333, 0.8333, 0.5339], ["C", 0.6667, 1.0, 0.5339], ["C", 0.8333, 0.3333, 0.5339], ["C", 0.0, 0.6667, 0.5339], ["C", 0.0, 0.1667, 0.5339], ["Si", 0.1667, 0.5, 0.4922], ["Si", 0.3333, 0.8333, 0.4922], ["Si", 0.1667, 1.0, 0.4922], ["Si", 0.3333, 0.3333, 0.4922], ["Si", 0.5, 0.6667, 0.4922], ["Si", 0.5, 0.1667, 0.4922], ["Si", 0.6667, 0.5, 0.4922], ["Si", 0.8333, 0.8333, 0.4922], ["Si", 0.6667, 1.0, 0.4922], ["Si", 0.8333, 0.3333, 0.4922], ["Si", 0.0, 0.6667, 0.4922], ["Si", 0.0, 0.1667, 0.4922], ["C", 0.1667, 0.6667, 0.4783], ["C", 0.3333, 0.0, 0.4783], ["C", 0.1667, 0.1667, 0.4783], ["C", 0.3333, 0.5, 0.4783], ["C", 0.5, 0.8333, 0.4783], ["C", 0.5, 0.3333, 0.4783], ["C", 0.6667, 0.6667, 0.4783], ["C", 0.8333, 0.0, 0.4783], ["C", 0.6667, 0.1667, 0.4783], ["C", 0.8333, 0.5, 0.4783], ["C", 0.0, 0.8333, 0.4783], ["C", 0.0, 0.3333, 0.4783], ["Si", 0.1667, 0.6667, 0.4368], ["Si", 0.3333, 0.0, 0.4368], ["Si", 0.1667, 0.1667, 0.4368], ["Si", 0.3333, 0.5, 0.4368], ["Si", 0.5, 0.8333, 0.4368], ["Si", 0.5, 0.3333, 0.4368], ["Si", 0.6667, 0.6667, 0.4368], ["Si", 0.8333, 0.0, 0.4368], ["Si", 0.6667, 0.1667, 0.4368], ["Si", 0.8333, 0.5, 0.4368], ["Si", 0.0, 0.8333, 0.4368], ["Si", 0.0, 0.3333, 0.4368], ["C", 1.0, 0.5, 0.4231], ["C", 0.1667, 0.8333, 0.4231], ["C", 0.0, 0.0, 0.4231], ["C", 0.1667, 0.3333, 0.4231], ["C", 0.3333, 0.6667, 0.4231], ["C", 0.3333, 0.1667, 0.4231], ["C", 0.5, 0.5, 0.4231], ["C", 0.6667, 0.8333, 0.4231], ["C", 0.5, 1.0, 0.4231], ["C", 0.6667, 0.3333, 0.4231], ["C", 0.8333, 0.6667, 0.4231], ["C", 0.8333, 0.1667, 0.4231], ["Si", 1.0, 0.5, 0.3814], ["Si", 0.1667, 0.8333, 0.3814], ["Si", 0.0, 0.0, 0.3814], ["Si", 0.1667, 0.3333, 0.3814], ["Si", 0.3333, 0.6667, 0.3814], ["Si", 0.3333, 0.1667, 0.3814], ["Si", 0.5, 0.5, 0.3814], ["Si", 0.6667, 0.8333, 0.3814], ["Si", 0.5, 1.0, 0.3814], ["Si", 0.6667, 0.3333, 0.3814], ["Si", 0.8333, 0.6667, 0.3814], ["Si", 0.8333, 0.1667, 0.3814], ["C", 0.1667, 0.6667, 0.3675], ["C", 0.3333, 0.0, 0.3675], ["C", 0.1667, 0.1667, 0.3675], ["C", 0.3333, 0.5, 0.3675], ["C", 0.5, 0.8333, 0.3675], ["C", 0.5, 0.3333, 0.3675], ["C", 0.6667, 0.6667, 0.3675], ["C", 0.8333, 0.0, 0.3675], ["C", 0.6667, 0.1667, 0.3675], ["C", 0.8333, 0.5, 0.3675], ["C", 0.0, 0.8333, 0.3675], ["C", 0.0, 0.3333, 0.3675], ["H", 0.1667, 0.6667, 0.344], ["H", 0.3333, 0.0, 0.344], ["H", 0.1667, 0.1667, 0.344], ["H", 0.3333, 0.5, 0.344], ["H", 0.5, 0.8333, 0.344], ["H", 0.5, 0.3333, 0.344], ["H", 0.6667, 0.6667, 0.344], ["H", 0.8333, 0.0, 0.344], ["H", 0.6667, 0.1667, 0.344], ["H", 0.8333, 0.5, 0.344], ["H", 0.0, 0.8333, 0.344], ["H", 0.0, 0.3333, 0.344], ["Si", 0.9975, 0.5017, 0.9984], ["Si", 0.1647, 0.8333, 0.0019], ["Si", 0.0018, 0.0013, 0.0008], ["Si", 0.1673, 0.3361, 0.9983], ["Si", 0.3315, 0.6721, 0.9978], ["Si", 0.336, 0.1688, 0.0018], ["Si", 0.4989, 0.5021, 0.9992], ["Si", 0.6668, 0.837, 0.998], ["Si", 0.5019, 0.0004, 0.0019], ["Si", 0.6653, 0.3318, 0.0015], ["Si", 0.8304, 0.6652, 0.0003], ["Si", 0.8357, 0.1682, 0.9998], ["C", 0.1646, 0.6665, 0.0134], ["C", 0.3338, 0.9999, 0.0146], ["C", 0.1683, 0.1691, 0.0138], ["C", 0.3329, 0.5041, 0.012], ["C", 0.5, 0.8331, 0.0135], ["C", 0.5006, 0.3359, 0.0144], ["C", 0.6661, 0.6698, 0.0128], ["C", 0.8344, 0.0012, 0.0133], ["C", 0.669, 0.1676, 0.0143], ["C", 0.8318, 0.4996, 0.0139], ["C", 0.9976, 0.8328, 0.014], ["C", 0.0002, 0.3361, 0.0126], ["Si", 0.1663, 0.666, 0.0551], ["Si", 0.3334, 0.9996, 0.0559], ["Si", 0.1669, 0.1675, 0.0553], ["Si", 0.3332, 0.501, 0.0544], ["Si", 0.4999, 0.8325, 0.0551], ["Si", 0.5, 0.3341, 0.0557], ["Si", 0.6664, 0.6676, 0.0548], ["Si", 0.8334, 1.0, 0.0551], ["Si", 0.6677, 0.167, 0.0557], ["Si", 0.8332, 0.4997, 0.0554], ["Si", 0.9991, 0.8329, 0.0556], ["Si", 1.0, 0.334, 0.0547], ["C", 0.1667, 0.5, 0.0691], ["C", 0.3333, 0.8333, 0.0691], ["C", 0.1667, 1.0, 0.0691], ["C", 0.3333, 0.3333, 0.0691], ["C", 0.5, 0.6667, 0.0691], ["C", 0.5, 0.1667, 0.0691], ["C", 0.6667, 0.5, 0.0691], ["C", 0.8333, 0.8333, 0.0691], ["C", 0.6667, 1.0, 0.0691], ["C", 0.8333, 0.3333, 0.0691], ["C", 0.0, 0.6667, 0.0691], ["C", 0.0, 0.1667, 0.0691], ["Si", 0.1667, 0.5, 0.1108], ["Si", 0.3333, 0.8333, 0.1108], ["Si", 0.1667, 1.0, 0.1108], ["Si", 0.3333, 0.3333, 0.1108], ["Si", 0.5, 0.6667, 0.1108], ["Si", 0.5, 0.1667, 0.1108], ["Si", 0.6667, 0.5, 0.1108], ["Si", 0.8333, 0.8333, 0.1108], ["Si", 0.6667, 1.0, 0.1108], ["Si", 0.8333, 0.3333, 0.1108], ["Si", 0.0, 0.6667, 0.1108], ["Si", 0.0, 0.1667, 0.1108], ["C", 0.1667, 0.6667, 0.1247], ["C", 0.3333, 0.0, 0.1247], ["C", 0.1667, 0.1667, 0.1247], ["C", 0.3333, 0.5, 0.1247], ["C", 0.5, 0.8333, 0.1247], ["C", 0.5, 0.3333, 0.1247], ["C", 0.6667, 0.6667, 0.1247], ["C", 0.8333, 0.0, 0.1247], ["C", 0.6667, 0.1667, 0.1247], ["C", 0.8333, 0.5, 0.1247], ["C", 0.0, 0.8333, 0.1247], ["C", 0.0, 0.3333, 0.1247], ["Si", 0.1667, 0.6667, 0.1662], ["Si", 0.3333, 0.0, 0.1662], ["Si", 0.1667, 0.1667, 0.1662], ["Si", 0.3333, 0.5, 0.1662], ["Si", 0.5, 0.8333, 0.1662], ["Si", 0.5, 0.3333, 0.1662], ["Si", 0.6667, 0.6667, 0.1662], ["Si", 0.8333, 0.0, 0.1662], ["Si", 0.6667, 0.1667, 0.1662], ["Si", 0.8333, 0.5, 0.1662], ["Si", 0.0, 0.8333, 0.1662], ["Si", 0.0, 0.3333, 0.1662], ["C", 1.0, 0.5, 0.1799], ["C", 0.1667, 0.8333, 0.1799], ["C", 0.0, 0.0, 0.1799], ["C", 0.1667, 0.3333, 0.1799], ["C", 0.3333, 0.6667, 0.1799], ["C", 0.3333, 0.1667, 0.1799], ["C", 0.5, 0.5, 0.1799], ["C", 0.6667, 0.8333, 0.1799], ["C", 0.5, 1.0, 0.1799], ["C", 0.6667, 0.3333, 0.1799], ["C", 0.8333, 0.6667, 0.1799], ["C", 0.8333, 0.1667, 0.1799], ["Si", 1.0, 0.5, 0.2216], ["Si", 0.1667, 0.8333, 0.2216], ["Si", 0.0, 0.0, 0.2216], ["Si", 0.1667, 0.3333, 0.2216], ["Si", 0.3333, 0.6667, 0.2216], ["Si", 0.3333, 0.1667, 0.2216], ["Si", 0.5, 0.5, 0.2216], ["Si", 0.6667, 0.8333, 0.2216], ["Si", 0.5, 1.0, 0.2216], ["Si", 0.6667, 0.3333, 0.2216], ["Si", 0.8333, 0.6667, 0.2216], ["Si", 0.8333, 0.1667, 0.2216], ["C", 0.1667, 0.6667, 0.2355], ["C", 0.3333, 0.0, 0.2355], ["C", 0.1667, 0.1667, 0.2355], ["C", 0.3333, 0.5, 0.2355], ["C", 0.5, 0.8333, 0.2355], ["C", 0.5, 0.3333, 0.2355], ["C", 0.6667, 0.6667, 0.2355], ["C", 0.8333, 0.0, 0.2355], ["C", 0.6667, 0.1667, 0.2355], ["C", 0.8333, 0.5, 0.2355], ["C", 0.0, 0.8333, 0.2355], ["C", 0.0, 0.3333, 0.2355], ["H", 0.1667, 0.6667, 0.259], ["H", 0.3333, 0.0, 0.259], ["H", 0.1667, 0.1667, 0.259], ["H", 0.3333, 0.5, 0.259], ["H", 0.5, 0.8333, 0.259], ["H", 0.5, 0.3333, 0.259], ["H", 0.6667, 0.6667, 0.259], ["H", 0.8333, 0.0, 0.259], ["H", 0.6667, 0.1667, 0.259], ["H", 0.8333, 0.5, 0.259], ["H", 0.0, 0.8333, 0.259], ["H", 0.0, 0.3333, 0.259], ["O", 0.1444, 0.8293, 0.6379], ["Ga", 0.6812, 0.1867, 0.6655], ["O", 0.3261, 0.987, 0.9235], ["O", 0.5177, 0.3009, 0.9157], ["O", 0.687, 0.3503, 0.7999], ["O", 0.1853, 0.4003, 0.8473], ["O", 0.6007, 0.9858, 0.8548], ["O", 0.5202, 0.6658, 0.6891], ["O", 0.4974, 0.1751, 0.6864], ["O", 0.7651, 0.5338, 0.9136], ["O", 0.5922, 0.3238, 0.7395], ["O", 0.6043, 0.0809, 0.9142], ["O", 0.3362, 0.9892, 0.8663], ["Ga", 0.5022, 0.1499, 0.9418], ["Lu", 0.861, 0.103, 0.7273], ["Ga", 0.6319, 0.4461, 0.8832], ["O", 0.0044, 0.4638, 0.8068], ["O", 0.6785, 0.8314, 0.6389], ["Ga", 0.7533, 0.4644, 0.7131], ["O", 0.1754, 0.2884, 0.787], ["O", 0.1581, 0.3271, 0.963], ["Ga", 0.2701, 0.7854, 0.9373], ["O", 0.1554, 0.104, 0.9135], ["O", 0.6519, 0.3161, 0.6392], ["Ga", 0.1472, 0.7792, 0.7121], ["Ga", 0.5264, 0.9338, 0.7179], ["Ga", 0.1643, 0.2945, 0.6821], ["Lu", 0.3364, 0.1805, 0.8857], ["O", 0.8318, 0.6764, 0.6392], ["O", 0.554, 0.2898, 0.8542], ["O", 0.1344, 0.5297, 0.7581], ["Ga", 0.1311, 0.9676, 0.8296], ["Ga", 0.5039, 0.8913, 0.8162], ["O", 0.8254, 0.2814, 0.8567], ["Ga", 0.8503, 0.9781, 0.8014], ["O", 0.172, 0.483, 0.6894], ["O", 0.1397, 0.923, 0.691], ["Ga", 0.6086, 0.4436, 0.8207], ["O", 0.1657, 0.7995, 0.7512], ["Ga", 0.661, 0.6581, 0.6605], ["O", 0.3442, 0.159, 0.9656], ["Ga", 0.9398, 0.4051, 0.7684], ["O", 0.8353, 0.1586, 0.9629], ["Ga", 0.4766, 0.9617, 0.8862], ["O", 0.651, 0.8665, 0.7976], ["O", 0.4336, 0.4392, 0.82], ["Ga", 0.1896, 0.8053, 0.8806], ["Ga", 0.9986, 0.4796, 0.677], ["O", 0.8064, 0.219, 0.76], ["Ga", 0.1429, 0.6742, 0.7845], ["O", 0.6571, 0.8864, 0.7353], ["Ga", 0.6577, 0.2214, 0.8331], ["Lu", 0.33, 0.9888, 0.6622], ["O", 0.429, 0.5774, 0.7611], ["Ga", 0.1827, 0.0103, 0.9455], ["O", 0.1576, 0.8374, 0.9653], ["O", 0.3356, 0.6814, 0.6397], ["O", 0.4569, 0.4588, 0.8806], ["O", 0.2824, 0.1088, 0.7429], ["Ga", 0.3907, 0.536, 0.8536], ["O", 0.9905, 0.5091, 0.9623], ["O", 0.9263, 0.8897, 0.825], ["O", 0.9756, 0.1379, 0.6874], ["Ga", 0.8406, 0.9996, 0.6603], ["Ga", 0.3463, 0.6482, 0.6778], ["O", 0.3457, 0.3106, 0.6904], ["Ga", 0.9868, 0.8181, 0.6635], ["O", 0.17, 0.3228, 0.6412], ["O", 0.6692, 0.8528, 0.9619], ["O", 0.0748, 0.7909, 0.8496], ["O", 0.8191, 0.3439, 0.6923], ["O", 0.8699, 0.5049, 0.748], ["Ga", 0.8204, 0.6244, 0.768], ["O", 0.7416, 0.5616, 0.8504], ["O", 0.445, 0.6891, 0.8288], ["Ga", 0.4218, 0.2342, 0.7177], ["O", 0.6528, 0.3212, 0.9647], ["Ga", 0.6697, 0.7419, 0.7168], ["O", 0.9868, 0.9792, 0.6393], ["O", 0.8389, 0.0627, 0.9035], ["O", 0.7533, 0.6503, 0.7338], ["O", 0.3166, 0.8286, 0.7983], ["Ga", 0.2422, 0.4374, 0.7563], ["Ga", 0.6798, 0.0078, 0.9424], ["Ga", 0.7973, 0.0926, 0.8671], ["O", 0.6904, 0.6185, 0.7967], ["O", 0.3272, 0.6918, 0.9621], ["O", 0.4846, 0.0269, 0.7483], ["O", 0.016, 0.0041, 0.9642], ["Ga", 0.1411, 0.1332, 0.7612], ["O", 0.8144, 0.1474, 0.6399], ["Ga", 0.5358, 0.6585, 0.7938], ["O", 0.9913, 0.6384, 0.6923], ["Ga", 0.9956, 0.3366, 0.8338], ["O", 0.1345, 0.2741, 0.7328], ["O", 0.8196, 0.6481, 0.9639], ["Ga", 0.892, 0.7028, 0.8304], ["Ga", 0.3076, 0.9706, 0.7685], ["O", 0.2012, 0.1437, 0.8478], ["O", 0.5649, 0.0838, 0.8043], ["O", 0.8142, 0.8259, 0.6847], ["Ga", 0.2422, 0.2892, 0.8229], ["O", 0.5131, 0.4997, 0.6381], ["O", 0.9728, 0.6886, 0.7948], ["Ga", 0.9322, 0.6082, 0.9385], ["O", 0.5027, 0.4987, 0.9635], ["O", 0.9044, 0.1287, 0.8297], ["Ga", 0.4974, 0.3383, 0.6611], ["O", 0.5157, 0.0093, 0.9656], ["Lu", 0.0171, 0.1672, 0.9352], ["Ga", 0.6244, 0.2056, 0.7672], ["O", 0.0883, 0.7142, 0.9143], ["O", 0.3446, 0.8131, 0.6982], ["O", 0.6472, 0.4934, 0.6843], ["O", 0.2121, 0.0357, 0.7938], ["O", 0.6786, 0.0491, 0.6927], ["O", 0.5156, 0.0138, 0.6394], ["O", 0.9399, 0.0198, 0.7649], ["Ga", 0.6284, 0.4648, 0.9445], ["O", 0.9934, 0.4922, 0.6384], ["O", 0.3468, 0.1735, 0.6385], ["O", 0.3392, 0.7716, 0.8959]]}, "definitions": "The barrier for holes is the channel's valence edge less the insulator's, and that for electrons is the insulator's conduction edge less the channel's. By our own rule, the glass's valence edge passes over one filled level for every 20 anions, which in oxides usually puts it 0.2 to 0.7 eV under the highest, and with nitrogen can put it further. Its conduction edge passes over up to as many empty levels that are spread over fewer than ten atoms.", "run_times": ["r²SCAN and HSE06 on the channel's crystal (8 atoms): 8 s on 16 vCPUs (Intel Xeon).", "melt, quench and vibrations of the glass with PET-MAD, 6 runs (120 atoms): 2,137 to 2,236 s each on 4 vCPUs (AMD EPYC).", "r²SCAN relaxation of the glass in the DFT code, 6 runs (120 atoms): 237 to 424 s each on 16 vCPUs (AMD EPYC, Intel Xeon).", "levels of the glass in the DFT code, once with HSE06 and twice with dielectric-dependent PBE0, 6 runs (120 atoms): 476 to 861 s each on 16 vCPUs (AMD EPYC, Intel Xeon).", "melt and quench of the insulator on the channel with PET-MAD, 10 runs (290 atoms): 1,416 to 2,298 s each on 16 vCPUs (AMD EPYC).", "r²SCAN relaxation of the stack in the DFT code, 10 runs (386 atoms): 205 to 427 s each on 16 vCPUs (Intel Xeon)."]}